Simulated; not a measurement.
{"formula": "SrRhCu3", "space_group": "Cmcm", "property": "orbital make-up of the electronic states", "method": {"name": "r²SCAN, with Löwdin's projections of the states", "program": "our DFT code", "known_error": "In our tests on 61 crystals, our DFT code and VASP agreed within 0.05 eV on a centre and 1 point on a share nine times in ten, but another choice of orbitals often changes a share by 10 to 60% of itself, and typically moves a centre by 0.1 eV, or by 0.3 for an early metal's d and 0.7 for a metal's p."}, "notes": ["Our DFT code projects the states on free atoms' orbitals, made orthogonal by Löwdin's method, and our own script averages over energy, so counts and shares are approximate.", "A shell's centre is the mean energy of the middle 80% of its filled states, over all its element's atoms, and its marks are the means around their 10% and 90% points. Its count includes its share of the bonds, so a formally empty shell has one too.", "Energies are from the Fermi level, and states are counted down to −12 eV. A shell may have gaps between its marks, so its centre is a mean and needn't be a level. Weight in a distant band can pull a mark far out, and the centre too.", "Densities of states are of both spins, and are converged to about 5%, except beside narrow peaks and in dips. Those at the Fermi level are averaged over about 0.1 eV, so beside a steep edge they take in its tail.", "The rest of the states lies in shells that aren't named, such as most elements' outer s, or in no orbital, as between the atoms. Most metals' empty p shells aren't projected on, so their neighbours' counts and shares take in part of that weight.", "The empty d shell of Sr is projected on for the shares, and not for the counts.", "The d shell of Sr is wide enough to take in part of the neighbours' states, so its weight at the Fermi level can be too high."], "caution": "The crystal's structure or ground state is in some doubt; see the notes after the results.", "values": {"filled_shells": {"Rh 4d": {"electrons_per_atom": 8.6, "centre_eV": -2.48, "lower_mark_eV": -4.7, "upper_mark_eV": -0.7}, "Cu 3d": {"electrons_per_atom": 9.8, "centre_eV": -2.85, "lower_mark_eV": -3.8, "upper_mark_eV": -1.8}}, "states_at_the_fermi_level_per_eV_per_atom": 0.45, "mean_states_per_eV_per_atom_in_ranges_from_the_fermi_level": {"−1.5 to 0 eV": 0.73, "−0.3 to 0 eV": 0.43, "0 to 0.3 eV": 0.41, "0 to 1.5 eV": 0.44}, "shares_at_the_fermi_level_percent": {"Rh 4d": 33, "Sr 4d": 18, "Cu 3d": 15, "the rest": 34}, "states_at_the_fermi_level_per_eV_per_atom_of_its_element": {"Sr 4d": 0.4, "Rh 4d": 0.73, "Cu 3d": 0.11}}, "structure": {"cell": {"a": 5.665, "b": 11.975, "c": 5.02}, "sites": [["Sr", "4c", 0, 0.3977, 0.25], ["Rh", "4a", 0, 0, 0], ["Cu", "4c", 0, 0.8089, 0.25], ["Cu", "8g", 0.2147, 0.1583, 0.25]], "relaxed_in": "r²SCAN", "starting_structure": "a calculated one from the Alexandria database"}, "ground_state": {"method": "r²SCAN", "program": "our DFT code", "energy_above_hull_meV_per_atom": 138, "magnetic_order": "antiferromagnetic"}, "notes_on_the_results": {"notes": ["Within 1.5 eV of the Fermi level the density of states, per eV and atom and averaged over about 0.1 eV, is highest (1.44) at the lower end of that range. Within 1.5 eV of the Fermi level it is lowest (0.35) at +0.85 eV.", "The remaining notes are on the crystal's structure and ground state.", "DFT often gives a metal weak moments that the real one lacks, so this one's may not be real.", "The ground state leaves out spin–orbit coupling, which is strong on Rh, and can change or remove the moments, and with them the order and any gap."]}, "run_times": {"this_property": ["Our DFT code, r²SCAN single point with density of states, 2 runs (20 atoms, 147 k-points, 936-point k-mesh for the density of states, spin-polarised): 4.0 to 7.1 min each on 16 vCPUs (Intel Xeon).", "Of these, the runs added for the analysis of the shells (methods run: r²SCAN) used 1.9 vCPU-hours.", "Of these, the runs added for the analysis of the Fermi level (methods run: r²SCAN) used 64 vCPU-minutes.", "A calculation may also rest on runs that weren't added for it."]}}